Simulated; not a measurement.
{"formula": "Y6CN2", "space_group": "C2/m", "property": "plasma frequency and Fermi velocity", "method": {"name": "r²SCAN+rVV10", "program": "The DFT code and BoltzTraP2 26.3.1", "known_error": "In our tests on 28 metals, its plasma frequencies missed the measured ones by 13% in the median and were mostly too high, most of all in the magnets Fe and FeSn, at 1.7 and 2.6 times the measured."}, "notes": ["BoltzTraP2 interpolated the bands from 427 irreducible k-points. The sums over the Fermi surface are at 300 K, without spin–orbit coupling. The plasma frequency is Drude's, unscreened. All electrons are taken to have one mean free path λ, which isn't calculated. Correlations that make electrons heavier are left out.", "These are the figures of the magnetic order that is given, and can change much with that order."], "caution": "The crystal's structure or ground state is in some doubt; see the notes after the results.", "values": {"plasma_frequency_eV": 1.91, "rms_fermi_velocity_1e5_m_per_s": 2.5, "resistivity_times_mean_free_path_1e-16_ohm_m2": 35.3, "lowest_plasma_frequency_eV": 1.32, "highest_plasma_frequency_eV": 2.22, "resistivity_times_mean_free_path_along_best_axis_1e-16_ohm_m2": 26.9, "resistivity_times_mean_free_path_along_worst_axis_1e-16_ohm_m2": 62.9}, "structure": {"cell": {"a": 13.415, "b": 3.548, "c": 8.554, "beta": 106.98}, "sites": [["Y", "4i", 0.0372, 0, 0.2995], ["Y", "4i", 0.2966, 0, 0.3711], ["Y", "4i", 0.368, 0, 0.9626], ["C", "2a", 0, 0, 0], ["N", "4i", 0.3315, 0, 0.6621]], "relaxed_in": "r²SCAN+rVV10", "starting_structure": "a calculated one from the Alexandria database"}, "ground_state": {"method": "r²SCAN+rVV10", "program": "dft", "energy_above_hull_meV_per_atom": 40, "magnetic_order": "antiferromagnetic"}, "notes_on_the_results": {"notes": ["The plasma frequency is 2.22 eV along b, 2.08 at 26° from the normal to the ab plane and 1.32 along [10−1], with a root mean square of 1.91. On their own k-mesh, these sums have 0.49 states per eV and atom at the Fermi level.", "The resistivity times λ is 26.9 × 10⁻¹⁶ Ω m² along b, 31.4 at 26° from the normal to the ab plane and 62.9 along [10−1], with a harmonic mean of 35.3.", "The remaining notes are on the crystal's structure and ground state.", "Only some starts reach its moments, and DFT often gives such a metal moments that the real one lacks, so this one's may not be real."]}, "run_times": {"this_property": ["r²SCAN+rVV10 single point with band energies, 5 runs (18 atoms, 240 k-points, spin-polarised): from 57 s (bands at 163 k-points) to 92 s (bands at 427 k-points) on 16 vCPUs (AMD EPYC), summing to 5.8 min.", "BoltzTraP2, band interpolation and Boltzmann transport, 3 runs (18 atoms, 16 bands): from 3 s (163 irreducible k-points) to 5 s (427 irreducible k-points) on 4 vCPUs (Intel Xeon), summing to 12 s.", "Together these used 93 vCPU-minutes."]}}